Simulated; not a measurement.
{"formula": "AgSb3S5", "space_group": "C2/m", "property": "dielectric response", "method": {"name": "r²SCAN perturbation theory, at 0 K", "program": "dft", "known_error": "In our tests against measurements, in r²SCAN, electronic permittivities over 5, in transition metals' compounds, were typically 16% too high (12 crystals)."}, "notes": ["In our tests on crystals that have gaps under 1.5 eV and no Pb or Bi, the electronic permittivity was up to 40% off.", "The indices and the reflectance, at normal incidence, hold well below the gap and above the vibrations, and the polarisability is by Clausius and Mossotti's relation. A single permittivity is a mean over directions, and the single index and the reflectance follow from the mean electronic permittivity. The principal indices are listed lowest first, and the birefringence is their spread.", "Tensors have x along a and y in the plane of a and b, and a Born tensor is that of the atom at its site's listed position, with a row for each direction of the field. An element's sites are numbered in the structure's order.", "The listed frequencies are harmonic, at Γ and transverse, with each degenerate set given once, and a negative one is imaginary. Stability away from Γ wasn't calculated.", "The values leave out spin–orbit coupling.", "The remaining notes are on the crystal's structure and ground state.", "r²SCAN puts Cu's and Ag's filled d levels too high, so such a compound's gap is typically 0.6 to 1.1 eV too narrow, and can close."], "caution": "Some of these results are doubtful; see the notes after them.", "values": {"static_permittivity": null, "electronic_permittivity": 16.1, "ionic_permittivity": null, "refractive_index": 4.02, "principal_refractive_indices": [3.567, 4.065, 4.381], "birefringence": 0.814, "reflectance_below_the_gap": 0.362, "electronic_polarisability_Å3_per_formula_unit": 42.4, "static_permittivity_tensor": null, "electronic_permittivity_tensor": [[15.5, 0, 1.7], [0, 19.2, 0], [1.7, 0, 13.7]], "born_charges_e": [{"site": "Ag1", "mean": 1.52, "tensor": [[1.87, 0, -0.07], [0, 1.44, 0], [0.11, 0, 1.24]]}, {"site": "Ag2", "mean": 1.39, "tensor": [[1.56, 0, 0.36], [0, 1.16, 0], [-0.05, 0, 1.46]]}, {"site": "Sb1", "mean": 6.58, "tensor": [[6.2, 0, 1.63], [0, 7.61, 0], [1.66, 0, 5.94]]}, {"site": "Sb2", "mean": 5.76, "tensor": [[5.94, 0, 2.49], [0, 7.12, 0], [0.66, 0, 4.22]]}, {"site": "Sb3", "mean": 4.8, "tensor": [[3.66, 0, 0.32], [0, 6.77, 0], [2.01, 0, 3.97]]}, {"site": "S1", "mean": -3.52, "tensor": [[-2.98, 0, -2.32], [0, -3.36, 0], [-3.4, 0, -4.22]]}, {"site": "S2", "mean": -4.04, "tensor": [[-3.29, 0, -1.53], [0, -4.81, 0], [-0.96, 0, -4.03]]}, {"site": "S3", "mean": -2.92, "tensor": [[-2.03, 0, -0.51], [0, -3.5, 0], [-0.79, 0, -3.22]]}, {"site": "S4", "mean": -4.04, "tensor": [[-4.59, 0, -1.57], [0, -4.86, 0], [-0.5, 0, -2.68]]}, {"site": "S5", "mean": -4.07, "tensor": [[-4.63, 0, 1.34], [0, -6.26, 0], [1.3, 0, -1.32]]}], "infrared_active_frequencies_cm-1": [-64, -8, 22, 31, 32, 41, 47, 50, 62, 69, 81, 89, 94, 119, 134, 165, 168, 187, 210, 213, 214, 222, 237, 244, 269, 277, 328], "permittivity_that_each_adds": null, "other_optical_frequencies_cm-1": [-29, 19, 33, 42, 56, 66, 74, 90, 119, 131, 143, 157, 163, 168, 173, 192, 209, 212, 233, 241, 249, 271, 289, 314], "highest_polar_longitudinal_frequency_cm-1": 330}, "structure": {"cell": {"a": 13.368, "b": 3.936, "c": 16.307, "beta": 96.68}, "sites": [["Ag", "2a", 0, 0, 0], ["Ag", "2d", 0, 0.5, 0.5], ["Sb", "4i", 0.0201, 0, 0.2871], ["Sb", "4i", 0.2449, 0, 0.613], ["Sb", "4i", 0.285, 0, 0.1057], ["S", "4i", 0.0748, 0, 0.863], ["S", "4i", 0.145, 0, 0.4413], ["S", "4i", 0.3452, 0, 0.9671], ["S", "4i", 0.3515, 0, 0.7538], ["S", "4i", 0.4051, 0, 0.3528]], "relaxed_in": "r²SCAN", "starting_structure": "a guess, made by putting other elements into another crystal's structure, and relaxing or resizing it with learned potentials"}, "ground_state": {"method": "r²SCAN", "program": "dft", "energy_above_hull_meV_per_atom": 35, "magnetic_order": "none"}, "notes_on_the_results": {"notes": ["The least direct gap is only 0.43 eV in r²SCAN, whose gaps are usually too narrow, so the electronic permittivity and the figures that grow with it may be too large. In our tests r²SCAN's ε∞ was 7% above measurement in GaAs, but 29% in Cu₂O, whose band edge has d states.", "The static permittivity is too unsure to count as a result. A vibration at Γ is imaginary, at 64i cm⁻¹, so in r²SCAN the crystal would distort, unless zero-point motion or heat holds it. The ions' response holds only at a minimum. Moving the atoms along the vibration at 64i cm⁻¹ would lower the space group to C2. From the electrons and the real vibrations alone, the static permittivity would be 113 along b, and from 45.2 to 537 in the plane of a and c, with a mean of 232. That leaves out a polar vibration that came out imaginary or at zero, so a real crystal's value may be far higher for a field along that vibration's dipole.", "The lowest optical vibration's kinetic energy is 76% S and 23% Sb, and the highest one's 82% S and 18% Sb.", "By site, the lowest vibration's kinetic energy is 31% S5, 22% Sb1, 21% S4 and 20% S2.", "The structure's symmetry forbids piezoelectricity."]}, "run_times": {"this_property": ["r²SCAN DFPT Γ-point phonons, permittivity and Born charges with their ground state (18 atoms, 120 k-points, further k-points of its own for the field's response): 7.3 min on 16 vCPUs (Intel Xeon)."]}}